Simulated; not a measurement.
{"what": "The passage of one K atom through monolayer 1H-MoSe₂ with two Se vacancies, one in each face and as close as they can be.", "series": ["Metals through monolayer 1H-MoSe₂ with two Se vacancies, one in each face and as close as they can be (the metal changes)", "K through openings in monolayer 1H-MoSe₂ (the opening changes)", "K through sheets with two chalcogen vacancies, one in each face and as close as they can be (the sheet changes)"], "method": "Plane-wave PAW DFT in our DFT code, with a smooth cutoff about 450 eV, Gaussian smearing of 0.01 eV, a dipole correction and a search for lower electronic states at each minimum and top. Structures, and every value that names no other method, are from r²SCAN+rVV10 on Γ alone, at its own lattice constant. The values of HSE06+rVV10, rev-vdW-DF2, RPBE are single points at those structures, and not their own minima or saddles. HSE06's rVV10 has our DFT code's own fitted damping. RPBE has no dispersion. Each value under energies includes the change that r²SCAN+rVV10 gave on a Γ-centred 3×3 k-mesh. The periodic cell is neutral, with one guest, and the sheet free-standing, with no substrate, metal film or field. Energies are static, with no zero-point or thermal terms, and with collinear spin and no spin–orbit coupling.", "search": "The learned potential PET-MAD-S 1.6 proposed the structures: it dropped the atom on up to ten spots of each face (or of one, where they're alike) and put it at 16 random places in the sheet, all within 2.5 Å of the defect's middle, and relaxed 13 ways through, of which 3 had their minima relaxed in DFT. The minima and tops given here were then relaxed in r²SCAN+rVV10, with every atom free and the cell fixed, the tops by a climbing elastic band. The atom was also dropped into the widest channel in r²SCAN+rVV10 itself. The path is the lowest over all those hops, which may be joined through copies by symmetry. Hops that looked far lower than the highest weren't climbed. No path was tried on which the atom stays behind in place of one of the sheet's, so a lower route may exist.", "lab_check": "The barriers are unchecked, as we found no measured one for a metal's passage through a known opening. Against related measurements, mostly on supported sheets or bulk crystals, r²SCAN+rVV10 missed two of our marks. Taking a top under the free atom's energy plus 0.3 eV as passable, it gave 4 of 5 reported outcomes (3 of them inferred with DFT's help), but not the only one that was blocked, Au at bilayer silica. For K on graphene it gave a binding 46% (0.46 eV) stronger, and a height just over 7% lower, than those on graphite, against marks of 25% and 7%. It met our marks on 6 bond lengths in graphene's holes (1.2% off on average; 4 are EXAFS fits of N-doped carbon powders) and on adatoms' sites and magnetism (5 of 6 right, but not Co's site).", "known_errors": "The search can miss a lower path or minimum. A second one, with other random starts and twice the effort, moved 5 of 58 random cases' barriers by over 0.1 eV: one down by 0.4 eV (53%), and four up by 8 to 14%. Another learned potential led DFT to a barrier over 0.1 eV lower in 2 of 27 (by 4 to 5%), and to such a deeper minimum in 1 of 28 (by 7% of its binding). Cells about twice as large moved 10 barriers by 0.05 eV on average (1.5% of their mean, but 45% of the smallest), and their binding energies by up to 7%, though the cases that depend most on the k-mesh weren't among them. In 4 cases VASP, on the same structures, differed by up to 0.02 eV in the barrier (at most 8%) and up to 0.13 eV in the binding energy (29% of that one).", "definitions": "A minimum counts if the guest has pulled none of the sheet's atoms from its place and lies within 3.3 Å of the defect's axis, or else only where no other was found. A landing is the lowest such one that an atom dropped from that side relaxed into, which can lie within the sheet, or at which the proposed paths stopped at over 2.2 Å from the middle on that side, if the way from there has the same top. A barrier is the path's top over that landing, so it leaves out the energy to get away again afterwards. The binding energy is the free atom's and the empty sheet's, less that of the deepest minimum that counts, which needn't lie on the path. A height is over the sheet's middle plane, as that lies about the atom. The solid metal is bcc K.", "empty_sheet": {"cell": "Mo27Se52", "unstrained_lattice_constant_A": 3.304, "faces_are_alike": true, "widest_straight_channel_radius_to_the_nuclei_A": 1.78, "cell_moment_muB": {"r²SCAN+rVV10": 0.0, "HSE06+rVV10": 0.0, "rev-vdW-DF2": 0.0, "RPBE": 0.0}, "highest_filled_and_lowest_empty_level_from_the_upper_vacuum_eV": {"r²SCAN+rVV10": [-5.6, -4.43], "HSE06+rVV10": [-5.84, -4.25]}, "about": "This is the lowest form that was found from starts near the plain cut. One whose atoms have hopped to other sites could be lower.", "largest_move_as_the_opening_relaxed_A": 0.28}, "free_atom_moment_muB": {"r²SCAN+rVV10": 1.0, "HSE06+rVV10": 1.0, "rev-vdW-DF2": 1.0, "RPBE": 1.0}, "outcome": "The highest hop stays outside the sheet, on one face, so the crossing itself is easier than the barrier. In r²SCAN+rVV10 the cell's moment is 1 μB at the upper landing and 3 at the top, so the barrier assumes that the spin changes freely on the way.", "energies": {"barrier_from_above_eV": {"r²SCAN+rVV10": 4.84, "HSE06+rVV10": 3.69, "rev-vdW-DF2": 5.16, "RPBE": 5.33}, "binding_energy_eV": {"r²SCAN+rVV10": 2.7, "HSE06+rVV10": 2.77, "rev-vdW-DF2": 2.31, "RPBE": 1.92}, "top_over_the_free_atom_eV": {"r²SCAN+rVV10": 2.14, "HSE06+rVV10": 0.93, "rev-vdW-DF2": 2.85, "RPBE": 3.41}, "deepest_minimum_over_the_solid_metal_eV": {"r²SCAN+rVV10": -1.78}, "top_over_the_solid_metal_eV": {"r²SCAN+rVV10": 3.06}, "deepest_minimum_over_an_adatom_on_the_perfect_sheet_eV": {"r²SCAN+rVV10": -1.09, "HSE06+rVV10": -1.19, "rev-vdW-DF2": -1.04, "RPBE": -1.06}, "top_over_an_adatom_on_the_perfect_sheet_eV": {"r²SCAN+rVV10": 3.75, "HSE06+rVV10": 2.51, "rev-vdW-DF2": 4.12, "RPBE": 4.28}}, "agreement": {"barrier_from_above": "The 4 functionals span 1.64 eV (34% of r²SCAN+rVV10's value), and agree on the sign.", "binding_energy": "The 4 functionals span 0.85 eV (31% of r²SCAN+rVV10's value), and agree on the sign.", "top_over_the_free_atom": "The 4 functionals span 2.48 eV (116% of r²SCAN+rVV10's value), and agree on the sign."}, "rates": {"about": "log₁₀ of the passages a second of an atom at the upper landing, by Arrhenius's law with an assumed, and not calculated, attempt frequency of 10¹³ per second. It leaves out getting away on the far side, and the atom's leaving by easier ways.", "at_100_C": {"r²SCAN+rVV10": -52.4, "HSE06+rVV10": -36.8, "rev-vdW-DF2": -56.7, "RPBE": -59.0, "spread_in_decades": 22.1}, "at_400_C": {"r²SCAN+rVV10": -23.2, "HSE06+rVV10": -14.6, "rev-vdW-DF2": -25.6, "RPBE": -26.9, "spread_in_decades": 12.3}}, "landing_from_above": {"height_A": 3.36, "nearest_neighbours_A": {"Se": [3.57, 3.57, 3.58, 3.59, 3.62], "Mo": [3.72, 3.76, 3.76]}, "guest_hirshfeld_moment_muB": 0.0, "guest_bader_charge_e": 0.87, "largest_move_of_a_sheet_atom_A": 0.11, "cell_moment_muB": {"r²SCAN+rVV10": 1.0, "HSE06+rVV10": 1.0, "rev-vdW-DF2": 1.0, "RPBE": 1.0}, "highest_filled_and_lowest_empty_level_from_the_upper_vacuum_eV": {"r²SCAN+rVV10": [-4.31, -3.72], "HSE06+rVV10": [-4.71, -3.55]}}, "top_of_the_path": {"height_A": 2.34, "nearest_neighbours_A": {"Se": [3.45, 3.47, 3.47, 3.47, 3.48, 3.5], "Mo": [3.67]}, "guest_hirshfeld_moment_muB": 0.06, "guest_bader_charge_e": 0.85, "sheet_bonds_opened": ["Mo–Mo from 2.82 to 5.70 Å", "Mo–Mo from 2.82 to 5.36 Å", "Mo–Mo from 2.82 to 5.38 Å"], "sheet_bonds_made": ["Mo–Mo from 3.49 to 2.55 Å", "Mo–Mo from 3.49 to 2.55 Å", "Mo–Se from 4.40 to 2.70 Å", "Mo–Se from 4.40 to 2.69 Å", "Mo–Se from 4.40 to 2.69 Å", "Mo–Se from 4.40 to 2.69 Å", "Mo–Mo from 3.49 to 2.54 Å", "Mo–Mo from 3.49 to 2.54 Å", "Mo–Mo from 3.49 to 2.67 Å", "Mo–Se from 4.40 to 2.94 Å", "Mo–Mo from 3.49 to 2.66 Å"], "largest_move_of_a_sheet_atom_A": 1.65, "cell_moment_muB": {"r²SCAN+rVV10": 3.0, "HSE06+rVV10": 3.0, "rev-vdW-DF2": 3.0, "RPBE": 3.0}, "highest_filled_and_lowest_empty_level_from_the_upper_vacuum_eV": {"r²SCAN+rVV10": [-4.37, -4.17], "HSE06+rVV10": [-4.66, -4.09]}, "energy_of_bending_the_sheet_alone_eV": 4.87}, "path": {"about": "From above to below, in r²SCAN+rVV10, without the finer mesh. Energies count from the landing from above, and the images' include the smearing's entropy.", "steps": [{"minimum_eV": 0.0, "height_A": 3.36, "nearest_neighbours_A": {"Se": [3.57, 3.57, 3.58, 3.59, 3.62], "Mo": [3.72, 3.76, 3.76]}}, {"hop": "climbed", "top_eV": 4.42, "images_height_A": [3.36, 3.2, 3.11, 3.12, 2.81, 2.71, 2.66], "images_eV": [0.0, 0.56, 2.5, 2.51, 3.15, 4.43, 4.07], "images_cell_moment_muB": [1.0, 1.0, 1.0, 1.0, 1.0, 1.0, 3.0]}, {"minimum_eV": 4.07, "height_A": 2.66, "nearest_neighbours_A": {"Se": [3.38, 3.38], "Mo": [3.55]}}, {"hop": "climbed", "top_eV": 4.81, "images_height_A": [2.66, 2.41, 2.34, 2.29, 2.01], "images_eV": [4.07, 4.27, 4.81, 4.6, 4.53], "images_cell_moment_muB": [3.0, 3.0, 3.0, 1.0, 1.0]}, {"minimum_eV": 4.53, "height_A": 2.01, "nearest_neighbours_A": {"Se": [3.38, 3.4, 3.42, 3.44, 3.45, 3.45], "Mo": [3.82, 3.83, 3.88]}}, {"hop": "climbed", "top_eV": 4.68, "images_height_A": [2.01, 1.38, 0.37, 0.0, -0.37, -1.38, -2.01], "images_eV": [4.53, 4.58, 4.68, 4.68, 4.68, 4.58, 4.53], "images_cell_moment_muB": [1.0, 1.0, 1.0, 1.0, 1.0, 1.0, 1.0]}, {"minimum_eV": 4.53, "height_A": -2.01, "nearest_neighbours_A": {"Se": [3.38, 3.4, 3.42, 3.44, 3.45, 3.45], "Mo": [3.82, 3.83, 3.88]}}, {"hop": "a copy of another by symmetry", "top_eV": 4.81, "images_height_A": [-2.01, -2.29, -2.34, -2.41, -2.66], "images_eV": [4.53, 4.6, 4.81, 4.27, 4.07], "images_cell_moment_muB": [1.0, 1.0, 3.0, 3.0, 3.0]}, {"minimum_eV": 4.07, "height_A": -2.66, "nearest_neighbours_A": {"Se": [3.38, 3.38], "Mo": [3.55]}}, {"hop": "a copy of another by symmetry", "top_eV": 4.42, "images_height_A": [-2.66, -2.71, -2.81, -3.12, -3.11, -3.2, -3.36], "images_eV": [4.07, 4.43, 3.15, 2.51, 2.5, 0.56, 0.0], "images_cell_moment_muB": [3.0, 1.0, 1.0, 1.0, 1.0, 1.0, 1.0]}, {"minimum_eV": 0.0, "height_A": -3.36, "nearest_neighbours_A": {"Se": [3.57, 3.57, 3.58, 3.59, 3.62], "Mo": [3.72, 3.76, 3.76]}}], "crosses_this_far_from_the_axis_A": 0.0, "higher_paths_tops_eV": [5.0, 5.47]}, "structures": {"about": "Cartesian positions in Å, from r²SCAN+rVV10, of the guest and of 24 of the sheet's atoms about its way.", "cell": [[14.866, 8.583, 0.0], [-14.866, 8.583, 0.0], [0.0, 0.0, 17.0]], "empty": ["Mo 3.24 -1.87 0.00", "Mo 1.41 0.81 0.00", "Se 3.15 0.02 1.65", "Se 3.15 0.02 -1.65", "Mo 4.89 0.96 0.00", "Mo -1.41 0.81 0.00", "Mo -3.28 3.76 0.00", "Se -1.59 2.72 1.65", "Se -1.59 2.72 -1.65", "Mo 0.00 3.74 0.00", "Se 1.59 2.72 1.65", "Se 1.59 2.72 -1.65", "Mo 3.28 3.76 0.00", "Mo -1.62 -4.72 0.00", "Mo -3.24 -1.87 0.00", "Se -1.56 -2.74 1.65", "Se -1.56 -2.74 -1.65", "Mo 1.62 -4.72 0.00", "Mo 0.00 -1.63 0.00", "Se 1.56 -2.74 1.65", "Se 1.56 -2.74 -1.65", "Mo -4.89 0.96 0.00", "Se -3.15 0.02 1.65", "Se -3.15 0.02 -1.65"], "landing_from_above": ["K 0.01 0.02 3.35", "Mo 3.28 -1.88 0.00", "Mo 1.50 0.76 -0.02", "Se 3.21 0.01 1.66", "Se 3.22 0.01 -1.67", "Mo 4.92 0.96 0.00", "Mo -1.50 0.76 -0.02", "Mo -3.29 3.76 0.00", "Se -1.60 2.71 1.63", "Se -1.60 2.72 -1.64", "Mo 0.00 3.75 0.00", "Se 1.60 2.71 1.63", "Se 1.60 2.72 -1.64", "Mo 3.29 3.76 0.00", "Mo -1.62 -4.70 0.00", "Mo -3.28 -1.88 0.00", "Se -1.57 -2.72 1.65", "Se -1.57 -2.72 -1.65", "Mo 1.62 -4.70 0.00", "Mo 0.00 -1.58 -0.01", "Se 1.57 -2.72 1.64", "Se 1.57 -2.72 -1.65", "Mo -4.92 0.96 0.00", "Se -3.21 0.00 1.66", "Se -3.22 0.00 -1.67"], "top_of_the_path": ["K 0.01 -0.05 2.37", "Mo 3.46 -2.01 0.02", "Mo 2.84 1.62 0.01", "Se 3.42 -0.14 1.71", "Se 3.38 -0.15 -1.67", "Mo 5.19 0.63 0.00", "Mo -2.85 1.62 0.00", "Mo -3.14 4.15 0.00", "Se -1.56 2.97 1.69", "Se -1.55 2.97 -1.66", "Mo 0.00 4.08 0.01", "Se 1.56 2.99 1.69", "Se 1.56 2.98 -1.66", "Mo 3.15 4.15 0.01", "Mo -1.94 -4.75 -0.01", "Mo -3.46 -2.01 0.01", "Se -1.88 -2.89 1.79", "Se -1.77 -2.82 -1.67", "Mo 1.94 -4.76 0.01", "Mo 0.01 -2.93 0.10", "Se 1.88 -2.89 1.79", "Se 1.79 -2.86 -1.68", "Mo -5.20 0.64 -0.01", "Se -3.42 -0.13 1.70", "Se -3.39 -0.14 -1.69"]}, "run_times": ["relaxation with r²SCAN+rVV10 in our DFT code (3 atoms): 7 s on 8 vCPUs (AMD EPYC).", "starting structures, relaxed by the learned potential PET-MAD-S 1.6 (79 atoms): 41 s on 4 vCPUs (AMD EPYC).", "r²SCAN+rVV10 relaxations in our DFT code, with searches for lower electronic states, 21 runs (79 to 80 atoms): 153 to 2,341 s each on 16 vCPUs (AMD EPYC, Intel Xeon).", "a search for resting places and paths, by the learned potential PET-MAD-S 1.6 (80 atoms): 1,048 s on 8 vCPUs (Intel Xeon).", "r²SCAN+rVV10 climbing elastic band in our DFT code, with a search for lower electronic states at its top, 6 runs (80 atoms): 1,355 to 2,505 s each on 16 vCPUs (AMD EPYC, Intel Xeon).", "single points in our DFT code, with searches for lower electronic states, by r²SCAN+rVV10, rev-vdW-DF2, RPBE, 4 runs (1 to 80 atoms): 61 to 3,251 s each on 16 vCPUs (AMD EPYC, Intel Xeon 6975P-C, Intel Xeon Platinum 8375C).", "HSE06+rVV10 single point in our DFT code, started from r²SCAN+rVV10's, with searches for lower electronic states, 2 runs (80 atoms): 50 to 186 s each on one H100.", "single points in our DFT code, with searches for lower electronic states, by r²SCAN+rVV10 (79 atoms): 1,613 s on 16 vCPUs (Intel Xeon).", "HSE06+rVV10 single point in our DFT code, started from r²SCAN+rVV10's, with searches for lower electronic states, 2 runs (1 to 79 atoms): 13 to 49 s each on one H200.", "r²SCAN+rVV10 relaxation of the solid metal in our DFT code (1 atoms): 17 s on 8 vCPUs (AMD EPYC)."]}